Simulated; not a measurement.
{"formula": "Bi12TiO20", "space_group": "I23", "property": "relaxed structure and ground state", "method": {"name": "vdW-DF2", "program": "VASP 6.6.1", "in_general": "The crystal is relaxed with density functional theory in VASP, a plane-wave PAW code, using vdW-DF2, a nonlocal van der Waals functional, with spin. DFT starts from a learned potential's guess (PET-MAD or PET-OMat) where that lies near the starting structure, and from the starting structure too where the guess goes far. A few collinear magnetic orders are tried wherever a moment survives, and the relaxation keeps the starting symmetry unless such an order lowers it. All this is at 0 K, for perfectly ordered crystals, without zero-point energy, spin–orbit coupling or a Hubbard U. VASP gives the energies, forces and stresses, and our own optimiser moves the atoms and the cell, with the stress corrected for the finite cutoff.", "caveats": ["Spin–orbit coupling, which is left out, may narrow this gap. In our tests on 266 insulators with bismuth, pooled over methods from PBE and r²SCAN to hybrids and G₀W₀, it took 0.45 eV off the gap in the median, and up to 1.7."]}, "structure": {"cell": {"a": 10.564}, "sites": [["Bi", "24f", 0.0151, 0.1792, 0.3174], ["Ti", "2a", 0, 0, 0], ["O", "8c", 0.1919, 0.1919, 0.1919], ["O", "8c", 0.3981, 0.3981, 0.3981], ["O", "24f", 0.0129, 0.3682, 0.7471]], "relaxed_in": "vdW-DF2", "starting_structure": "a calculated one from the Materials Project", "before_relaxation": {"space_group": "I23", "cell": {"a": 10.18}, "sites": [["Bi", "24f", 0.0148, 0.1766, 0.3195], ["Ti", "2a", 0, 0, 0], ["O", "8c", 0.1941, 0.1941, 0.1941], ["O", "8c", 0.3961, 0.3961, 0.3961], ["O", "24f", 0.0114, 0.3679, 0.7515]]}}, "values": {"volume_Å3_per_atom": 17.86, "density_g_per_cm3": 8.1, "formation_energy_eV_per_atom": -1.58, "band_gap_eV": 2.34, "least_direct_gap_eV": 2.67, "magnetic_order": "none"}, "notes_on_the_results": {"notes": ["Relaxed Bi₁₂TiO₂₀: space group I23, 33 atoms in the primitive cell, 17.86 Å³ per atom, 8.10 g/cm³", "Neighbours: Bi has 5 O (3 at 2.13 to 2.29 and 2 at 2.68 to 2.72 Å). Ti has 4 O at 1.86 Å [TiO₄ tetrahedron]. O1 has 3 Bi at 2.29 Å. O2 has 1 Ti at 1.86 Å and 3 Bi at 2.72 Å. O3 has 3 Bi (1 at 2.13, 1 at 2.29 and 1 at 2.68 Å, the nearest two 121° apart). The shortest Bi–Bi distance is 3.80 Å and Bi–Ti 3.85 Å.", "Formation energy: −1.580 eV per atom, from rhombohedral Bi (space group R-3m), hcp Ti (space group P6_3/mmc) and O₂ molecules.", "Magnetism: no moments survive from a start with parallel spins.", "Band gap (vdW-DF2): 2.34 eV, indirect, from Γ to H. The least direct gap is 2.67 eV, at a point near k = (0.67, 0.07, 0). Spin–orbit coupling, which is left out, may narrow this gap. In our tests on 266 insulators with bismuth, pooled over methods from PBE and r²SCAN to hybrids and G₀W₀, it took 0.45 eV off the gap in the median, and up to 1.7. Here k is in the reciprocal axes of the conventional cell."]}, "run_times": {"this_calculation": ["The learned potential PET-MAD, first guess at the structure, which DFT may not use (33 atoms): 13 s on 4 vCPUs (AMD EPYC).", "VASP, vdW-DF2 single point (33 atoms, 2×2×2 k-mesh, spin-polarised, light settings): 69 s on 32 vCPUs (AMD EPYC).", "The learned potential PET-OMat, finite-difference Hessian to precondition DFT's relaxation, 2 runs (33 atoms): 5 to 6 s each on 4 vCPUs (AMD EPYC).", "VASP, vdW-DF2 relaxation, 2 runs (33 atoms): 3.3 min (2×2×2 k-mesh, 4 steps) and 11 min (32 k-points, 3 steps) on 32 vCPUs (AMD EPYC).", "VASP, vdW-DF2 single point with band energies (33 atoms, 3×3×3 k-mesh, bands at 49 k-points): 14 min on 32 vCPUs (AMD EPYC).", "Together these used 16 vCPU-hours."]}}